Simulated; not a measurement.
{"material": "amorphous Ta₇₄Ge₁₇Ti₉ oxide", "nominal_atomic_percent": {"Ge": 5.04, "O": 70.33, "Ta": 21.96, "Ti": 2.67}, "how_its_cells_were_made": "The learned potential PET-MAD-S 1.6 cooled 6 melts of about 100 atoms (starting temperature 4100 to 4400 K) at 89 to 97 K/ps, with its pressure corrected to DFT's, to 45% of their starting temperature, and then to 300 K in a few ps. VASP, in r²SCAN+rVV10 without spin, then relaxed each glass's atoms and volume at 0 K. Springs kept the hot anions from pairing. So fast a quench leaves more disorder than a real glass has, and the composition may really crystallise or unmix.", "cells": 6, "density": {"method": "The volume that VASP's r²SCAN+rVV10 gave after the learned potential's quench.", "known_error": "It was 4% from the measured density (root mean square) in 45 oxide glasses and dense films.", "g_per_cm3": 6.67}, "thermal_conductivity": {"method": "Calculated by the harmonic theory of Allen and Feldman, in r²SCAN+rVV10 without spin, by our plane-wave PAW DFT code. That relaxed each cell's atoms again at its volume, to 0.003 eV/Å, and found its force constants by perturbation theory, at 500 eV and Γ. They were interpolated to 4×4×4 wavevectors, with the long-ranged forces of the Born charges. A mode's diffusivity sums its couplings to the others by the heat flux, and we gave that sum's delta function a Gaussian's standard deviation of 1.1 meV, which is four spacings of the lower half of the modes. The modes have Bose–Einstein statistics, and the structure is frozen at every temperature. Anharmonicity, the long free paths of sound waves, any electrons' heat and a film's interfaces are left out.", "known_error": "It usually reads low, and it failed its check on films. For about 55 bulk oxide glasses at room temperature, it gave a median 0.8 of the measured value, and 0.65 to 1.1 for eight in ten. About a quarter of those were measured as diffusivities, which we multiplied by our own heat capacities. For 19 oxide and nitride films the median was 0.8 too, but that range was 0.5 to 1.6, and it predicted the changes between one laboratory's films no better than assuming none. In–Zn and In–Ga–Zn oxides read 0.45 to 0.75, and no oxide of Hf or Zr could be checked. Other temperatures are nearly unchecked, and the cold values can be much lower still, as Si₃N₄'s was at 100 K.", "numerical_tests": "In tests on three to fourteen oxide cells each, other k-points, a higher cutoff or HSE06 moved the value at 300 K by under 2%. Twice the atoms moved Al₂O₃'s by 2%, and SiO₂'s by −1 ± 8%. VASP's force constants, with our own sum, agreed within 3% in two cells.", "at_300_k_w_per_m_k": 0.659, "its_standard_error_over_the_cells": 0.02, "by_cell_at_300_k_w_per_m_k": {"1": 0.688, "2": 0.591, "3": 0.678, "4": 0.679, "5": 0.677, "6": 0.642}, "thermal_diffusivity_at_300_k_mm2_per_s": 0.303, "by_temperature_w_per_m_k": {"100 K": 0.356, "150 K": 0.473, "200 K": 0.555, "250 K": 0.614, "300 K": 0.659, "400 K": 0.719, "500 K": 0.754, "600 K": 0.777}}, "minimum_thermal_conductivity": {"method": "Cahill and Pohl's formula, for comparison, with the speeds of sound from Voigt's averages of VASP's r²SCAN+rVV10 elastic constants. For those a learned potential proposed how the ions follow a strain.", "known_error": "For about 75 oxides and nitrides, the value at 300 K was a median 1.0 times the measured one, and 0.7 to 1.6 for eight in ten. Such cells' Young's moduli average about a fifth under the measured ones, so the speeds are probably a tenth low.", "longitudinal_and_transverse_speeds_km_per_s": [4.11, 2.27], "at_300_k_w_per_m_k": 0.77, "at_high_temperature_w_per_m_k": 0.83}, "thermodynamics": {"method": "Our harmonic sums over the same r²SCAN+rVV10 modes of our DFT code, at constant volume.", "known_error": "They weren't checked against measurements. They leave out anharmonicity, expansion, the glass transition and the configurational entropy.", "heat_capacity_j_per_g_k": {"100 K": 0.141, "150 K": 0.207, "200 K": 0.257, "250 K": 0.296, "300 K": 0.326, "400 K": 0.366, "500 K": 0.389, "600 K": 0.404}, "vibrational_entropy_at_300_k_j_per_k_and_mole_of_atoms": 20.0, "zero_point_energy_mev_per_atom": 73.2}, "vibrations": {"method": "Our sums over the same harmonic r²SCAN+rVV10 modes and Allen–Feldman diffusivities of our DFT code, with the cells pooled. A participation ratio is 1 where all atoms share a mode's energy equally.", "known_error": "They weren't checked against measurements. In four cells of various glasses, VASP's wavenumbers agreed within about 5 cm⁻¹ (root mean square). So small a cell describes the lowest band poorly, and overstates a localised mode's participation ratio.", "columns": ["per cent of the modes", "their mean diffusivity in mm²/s", "per cent of the conductivity at 300 K", "their mean participation ratio at Γ", "per cent of the infrared intensity at Γ, by the Born charges of every cell"], "by_wavenumber_per_cm": {"0 to 100": [10.7, 0.516, 24.8, 0.26, 0.7], "100 to 200": [17.3, 0.34, 25.4, 0.38, 4.2], "200 to 300": [16.9, 0.304, 20.6, 0.41, 11.9], "300 to 400": [13.4, 0.254, 12.2, 0.35, 10.5], "400 to 500": [11.6, 0.158, 5.7, 0.24, 9.7], "500 to 600": [7.4, 0.137, 2.7, 0.15, 15.0], "600 to 700": [7.4, 0.224, 3.5, 0.17, 27.3], "700 to 800": [5.5, 0.218, 2.0, 0.19, 13.6], "800 to 900": [3.9, 0.364, 1.9, 0.2, 4.0], "900 to 1000": [5.1, 0.212, 1.1, 0.16, 2.9], "1000 to 1100": [0.8, 0.047, 0.0, 0.07, 0.3]}}, "dielectric_response": {"method": "Perturbation theory in r²SCAN+rVV10 by our DFT code, on a shifted 2×2×2 mesh, with the ions' part from the harmonic modes at Γ. One soft mode can dominate that part in a cell, so these are medians over every cell.", "known_error": "These weren't themselves checked against measurements. In 356 oxide cells both constants were a median 2% above those of a method in VASP, whose static constant erred by about 25% against measured oxides. That one was 1.6 to 1.8 times too high for five of nine films with much La or Zr, and only 0.4 to 0.6 of the four highest measured constants, those of Nb₂O₅, SrTa₂O₆, LaLuO₃ and a bismuth borate.", "electronic_dielectric_constant": 4.15, "static_dielectric_constant": 18.3, "mean_born_charges_e": {"Ge": 4.07, "O": -2.42, "Ta": 6.23, "Ti": 4.82}}, "run_times": ["r²SCAN+rVV10 relaxation, perturbation theory with a field and Allen–Feldman sums in our DFT code, 6 runs (98 to 101 atoms): 611 to 931 s each on 16 vCPUs (AMD EPYC)."]}